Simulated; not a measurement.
{"molecule": "NbCl4(OiPr)", "what": "How tetrachloro(isopropoxo)niobium ionises, takes up an electron and breaks into ions, in the gas", "formula": "C3H7Cl4NbO", "ligands": {"OiPr": "isopropoxo"}, "about": "Each species is calculated as one molecule in vacuum, in its lowest form found. Molecules are chosen to fill series, and some have never been made.", "series": ["The ions of MCl4(OiPr), in the gas", "The ions of NbCl4X, in the gas", "Ions by the loss of Cl from MCl4(OiPr), in the gas", "Ions by the loss of Cl from NbCl4X, in the gas", "Ions by the loss of OiPr from MCl4(OiPr), in the gas", "Ions by the loss of X from NbCl4X, in the gas"], "method": {"program": "PySCF 2.15.1, with density fitting. Our own code converges most of its orbitals, by direct minimisation, moves the atoms, and does some of its sums in a faster order.", "structures": "Relaxed in ωB97X-D3(BJ) and def2-TZVP (def2-SVP on C and H past 12 atoms), with core potentials beyond Kr, and with diffuse s and p functions for an anion. Differences of its forces gave the harmonic vibrations. Hirshfeld's charges and spins rest on spherical, spin-restricted Hartree–Fock atoms in their ground configurations, with fractional fillings.", "search": "A neutral's shapes, conformers and spins were searched with the learned potential OrbMol-v2, and then with DFT. Each ion was relaxed in its likely spins, first in def2-SVP, from the neutral's structure, from forms that the potential proposed and, with up to 8 atoms, from stretched and bent ones. It's the lowest form that any start reached, even if its bonds changed. Other isomers weren't searched for, and may lie lower.", "energies": "Differences of single points on those structures, with all electrons and scalar relativity (X2C), in x2c-TZVPPall with diffuse s, p and d functions (on H, x2c-TZVPall with a diffuse s). Each electronic state is the lowest found in ωB97X-D3(BJ), and the other methods start from it. Open shells are unrestricted, and so is a singlet where that was found to lower it. The main method is ωB97M-V, whose VV10 term is added after convergence, and B2GP-PLYP is a double hybrid. Each species has the spin that is lowest in ωB97M-V, unless all three other functionals put another lower. PBE0, and r²SCAN more so, tend to spread a hole or an extra electron too widely, which makes such ions too stable. An anion counts only if it holds its electron, in ωB97M-V and at its own structure, since the energy of one that doesn't depends on the basis.", "shared_terms": "Every method's value includes the same spin–orbit shift, from two-component X2C with Boettger's screening, in a split-valence basis, with 30% exact and 70% non-collinear Slater exchange, whose spin part is scaled where a transition metal's spin would otherwise change. In tests that scaling itself lowered a state by up to 0.14 eV (2% of an ionisation energy), and which states had it isn't recorded. The shift can also miss much of a degenerate level's lowering, which matters most in small radicals of heavy metals. Adiabatic values and thresholds are for 0 K, with the same unscaled zero-point energies. Vertical ones have none. An affinity is positive where the anion lies below the neutral.", "neutrals_whose_search_was_refined_in_PBE0-D3(BJ)_in_dft": ["NbCl4(OiPr)", "NbCl4", "OiPr"]}, "checks_against_measurements": ["On 24 measured vertical ionisation energies of transition metals' compounds (d⁰ and d¹⁰ halides and oxides, metallocenes and two carbonyls), ωB97M-V is off by a mean of 0.22 eV (2.3%), which passes the limit of 5% that was set beforehand, as do its trends. It had no case like this one, so this counts as unchecked.", "On 23 measured adiabatic ionisation energies of transition metals' compounds (small oxides, carbonyls, Cp compounds and three monofluorides), ωB97M-V is off by a mean of 0.22 eV (2.9%), which passes the limit of 5% that was set beforehand, as do its trends. It had no case like this one, so this counts as unchecked.", "On 36 measured adiabatic electron affinities of transition metals' compounds (mostly oxides and carbonyls, with only two halides), ωB97M-V is off by a mean of 0.20 eV (9.8%), which passes the limit of 12% that was set beforehand, as do its trends. It had no case like this one, so this counts as unchecked.", "On 14 measured vertical detachment energies (two thirds of them of metal halides' closed-shell anions), ωB97M-V is off by a mean of 0.13 eV (2.7%), but that is too few to judge. It gave no value for 1 more. Its mean signed error is -2.0%, and its largest is 0.22 eV. Its differences between related molecules are 17% off, and 5 of the 5 that are clearly not zero have the right sign. The other methods' mean errors are PBE0-D3(BJ) 11.1% on 14, r²SCAN-D4 15.0% on 14, B2GP-PLYP-D3(BJ) 5.4% on 14, CCSD(T) 1.2% on 14.", "On 16 measured thresholds of dissociative ionisation (of halomethanes, three hydrides and three carbonyls), ωB97M-V is off by a mean of 0.25 eV (2.1%), which passes the limit of 3% that was set beforehand, as do its trends. It had no case like this one, so this counts as unchecked.", "Vertical affinities and the other thresholds have no check of their own."], "check_of_the_search": "120 of these molecules, of up to 25 atoms, were drawn at random and calculated again from other starts, with twice the search. Of 63 main-group ones, 59 kept their ionisation energies and adiabatic affinity within 0.05 eV (about 0.5% of an ionisation energy), and in 1 a value changed by over 0.2 eV or only one search found the ion. Of 57 with a transition metal, 54 kept their ionisation energies and adiabatic affinity within 0.05 eV (about 0.5% of an ionisation energy), and in none a value changed by over 0.2 eV or only one search found the ion.", "check_in_a_second_code": "Psi4 1.11 repeated ωB97M-V's single points for 56 small molecules drawn at random, from its own first guess and with no search for the electronic state. Of 99 adiabatic ionisation energies and affinities, 88 agree within 0.02 eV (about 0.2% of an ionisation energy, or 1% of an affinity), and 9 differ by over 0.1 eV. In 8 of those Psi4's total energies are the higher, as they would be if it stopped in a higher state. The median difference is 0.3 meV. ", "ionisation": {"vertical_ionisation_energy": {"eV": {"ωB97M-V": 10.56, "PBE0-D3(BJ)": 10.25, "r²SCAN-D4": 9.98, "B2GP-PLYP-D3(BJ)": 10.41}, "agreement": "They agree on its sign, and span 0.58 eV (5% of ωB97M-V's).", "of_which_eV": {"spin–orbit": -0.01}}, "adiabatic_ionisation_energy": {"eV": {"ωB97M-V": 9.52, "PBE0-D3(BJ)": 9.37, "r²SCAN-D4": 9.34, "B2GP-PLYP-D3(BJ)": 9.48}, "agreement": "They agree on its sign, and span 0.18 eV (2% of ωB97M-V's).", "of_which_eV": {"zero-point": -0.01, "spin–orbit": 0.0}}, "the_ion's_relaxation_from_the_neutral's_structure_in_ωB97M-V_eV": -1.03, "the_orbital_that_is_emptied_in_ωB97M-V": {"percent_on": {"Cl 3p": 98}, "rms_radius_Å": 2.0, "without_that_electron_it_is_a": "doublet"}}, "attachment": {"vertical_electron_affinity": {"eV": {"ωB97M-V": 1.93, "PBE0-D3(BJ)": 1.74, "r²SCAN-D4": 1.49, "B2GP-PLYP-D3(BJ)": 1.57}, "agreement": "They agree on its sign, and span 0.44 eV (23% of ωB97M-V's).", "of_which_eV": {"spin–orbit": 0.02}}, "adiabatic_electron_affinity": {"eV": {"ωB97M-V": 2.96, "PBE0-D3(BJ)": 2.69, "r²SCAN-D4": 2.48, "B2GP-PLYP-D3(BJ)": 2.58}, "agreement": "They agree on its sign, and span 0.48 eV (16% of ωB97M-V's).", "of_which_eV": {"zero-point": 0.04, "spin–orbit": 0.0}}, "anion's_vertical_detachment_energy": {"eV": {"ωB97M-V": 3.21, "PBE0-D3(BJ)": 2.95, "r²SCAN-D4": 2.65, "B2GP-PLYP-D3(BJ)": 2.82}, "agreement": "They agree on its sign, and span 0.56 eV (17% of ωB97M-V's).", "of_which_eV": {"spin–orbit": 0.0}}, "the_ion's_relaxation_from_the_neutral's_structure_in_ωB97M-V_eV": -1.01, "the_extra_electron's_orbital_in_the_relaxed_anion_in_ωB97M-V": {"percent_on": {"Nb 4d": 68, "Cl 3p": 25, "beyond the free atoms' filled and partly filled shells": 6}, "rms_radius_Å": 1.6, "without_that_electron_it_is_a": "singlet"}}, "breaking": {"a_threshold_is": "The least energy that an electron has to bring, for two parts at rest in their lowest forms. An ion can appear later than that, since no barrier or rate of breaking is calculated, and attachment happens only at the molecule's resonances, which aren't calculated either. A negative threshold means that the step gives out energy. To break a bond into neutrals or an ion pair, an electron usually has to excite the molecule first, which can take several eV more than the energy given. Only the breaks that are listed were calculated, and another, such as one within a ligand or the loss of H2 or HX, may need less.", "breaks": [{"parts": [{"species": "NbCl3(OiPr)", "name": "trichloro(isopropoxo)niobium", "spins": {"NbCl3(OiPr)": "doublet", "NbCl3(OiPr)⁺": "singlet", "NbCl3(OiPr)⁻": "triplet"}, "in_ωB97M-V_eV": {"adiabatic ionisation energy": 6.98, "adiabatic electron affinity": 1.91}}, {"species": "Cl", "name": "chlorine atom", "spins": {"Cl": "doublet", "Cl⁺": "triplet", "Cl⁻": "singlet"}, "in_ωB97M-V_eV": {"adiabatic ionisation energy": 12.99, "adiabatic electron affinity": 3.59}}], "thresholds": [{"bond dissociation energy at 0 K": "NbCl4(OiPr) → NbCl3(OiPr) + Cl", "eV": {"ωB97M-V": 3.05, "PBE0-D3(BJ)": 3.21, "r²SCAN-D4": 3.46, "B2GP-PLYP-D3(BJ)": 3.36}, "agreement": "They agree on its sign, and span 0.41 eV (13% of ωB97M-V's).", "of_which_eV": {"zero-point": -0.06, "spin–orbit": -0.04}}, {"dissociative ionisation": "e⁻ + NbCl4(OiPr) → NbCl3(OiPr)⁺ + Cl + 2 e⁻", "eV": {"ωB97M-V": 10.03, "PBE0-D3(BJ)": 10.02, "r²SCAN-D4": 10.07, "B2GP-PLYP-D3(BJ)": 10.01}, "agreement": "They agree on its sign, and span 0.06 eV (1% of ωB97M-V's).", "of_which_eV": {"zero-point": -0.04, "spin–orbit": -0.04}, "dissociation_energy_of_NbCl4(OiPr)⁺_into_these_in_ωB97M-V_eV": 0.51}, {"dissociative ionisation": "e⁻ + NbCl4(OiPr) → NbCl3(OiPr) + Cl⁺ + 2 e⁻", "eV": {"ωB97M-V": 16.04, "PBE0-D3(BJ)": 16.19, "r²SCAN-D4": 16.49, "B2GP-PLYP-D3(BJ)": 16.24}, "agreement": "They agree on its sign, and span 0.45 eV (3% of ωB97M-V's).", "of_which_eV": {"zero-point": -0.06, "spin–orbit": -0.02}, "dissociation_energy_of_NbCl4(OiPr)⁺_into_these_in_ωB97M-V_eV": 6.52}, {"dissociative attachment": "e⁻ + NbCl4(OiPr) → NbCl3(OiPr)⁻ + Cl", "eV": {"ωB97M-V": 1.14, "PBE0-D3(BJ)": 1.43, "r²SCAN-D4": 1.77, "B2GP-PLYP-D3(BJ)": 1.65}, "agreement": "They agree on its sign, and span 0.63 eV (55% of ωB97M-V's).", "of_which_eV": {"zero-point": -0.1, "spin–orbit": -0.04}, "dissociation_energy_of_NbCl4(OiPr)⁻_into_these_in_ωB97M-V_eV": 4.11}, {"dissociative attachment": "e⁻ + NbCl4(OiPr) → NbCl3(OiPr) + Cl⁻", "eV": {"ωB97M-V": -0.53, "PBE0-D3(BJ)": -0.31, "r²SCAN-D4": -0.11, "B2GP-PLYP-D3(BJ)": -0.15}, "agreement": "They agree on its sign, and span 0.42 eV (79% of ωB97M-V's).", "of_which_eV": {"zero-point": -0.06, "spin–orbit": 0.0}, "dissociation_energy_of_NbCl4(OiPr)⁻_into_these_in_ωB97M-V_eV": 2.43}, {"ion pair": "e⁻ + NbCl4(OiPr) → NbCl3(OiPr)⁺ + Cl⁻ + e⁻", "eV": {"ωB97M-V": 6.45, "PBE0-D3(BJ)": 6.5, "r²SCAN-D4": 6.5, "B2GP-PLYP-D3(BJ)": 6.5}, "agreement": "They agree on its sign, and span 0.05 eV (1% of ωB97M-V's).", "of_which_eV": {"zero-point": -0.04, "spin–orbit": 0.0}}]}, {"parts": [{"species": "NbCl4", "name": "niobium tetrachloride", "spins": {"NbCl4": "doublet", "NbCl4⁺": "singlet", "NbCl4⁻": "triplet"}, "in_ωB97M-V_eV": {"adiabatic ionisation energy": 7.92, "adiabatic electron affinity": 2.69}}, {"species": "OiPr", "name": "isopropoxyl radical", "spins": {"OiPr": "doublet", "OiPr⁺": "singlet", "OiPr⁻": "singlet"}, "in_ωB97M-V_eV": {"adiabatic ionisation energy, to OiPr⁺ (rearranged)": 5.56, "adiabatic electron affinity": 1.72}, "notes": ["OiPr⁺ has 1 stretched or broken C–H bond (1.89 Å) and 1 new O–H contact at a bonding distance (0.98 Å).", "In the search's def2-SVP, the lowest form with the neutral's bonds is a triplet 4.2 eV higher, which may not be a minimum."]}], "thresholds": [{"bond dissociation energy at 0 K": "NbCl4(OiPr) → NbCl4 + OiPr", "eV": {"ωB97M-V": 3.26, "PBE0-D3(BJ)": 3.28, "r²SCAN-D4": 3.43, "B2GP-PLYP-D3(BJ)": 3.66}, "agreement": "They agree on its sign, and span 0.40 eV (12% of ωB97M-V's).", "of_which_eV": {"zero-point": -0.13, "spin–orbit": 0.0}}, {"dissociative ionisation": "e⁻ + NbCl4(OiPr) → NbCl4⁺ + OiPr + 2 e⁻", "eV": {"ωB97M-V": 11.18, "PBE0-D3(BJ)": 11.05, "r²SCAN-D4": 11.02, "B2GP-PLYP-D3(BJ)": 11.28}, "agreement": "They agree on its sign, and span 0.26 eV (2% of ωB97M-V's).", "of_which_eV": {"zero-point": -0.1, "spin–orbit": 0.0}, "dissociation_energy_of_NbCl4(OiPr)⁺_into_these_in_ωB97M-V_eV": 1.66}, {"dissociative ionisation": "e⁻ + NbCl4(OiPr) → NbCl4 + OiPr⁺ (rearranged) + 2 e⁻", "eV": {"ωB97M-V": 8.82, "PBE0-D3(BJ)": 8.93, "r²SCAN-D4": 9.12, "B2GP-PLYP-D3(BJ)": 9.26}, "agreement": "They agree on its sign, and span 0.44 eV (5% of ωB97M-V's).", "of_which_eV": {"zero-point": -0.07, "spin–orbit": 0.0}, "dissociation_energy_of_NbCl4(OiPr)⁺_into_these_in_ωB97M-V_eV": -0.7}, {"dissociative attachment": "e⁻ + NbCl4(OiPr) → NbCl4⁻ + OiPr", "eV": {"ωB97M-V": 0.57, "PBE0-D3(BJ)": 0.73, "r²SCAN-D4": 1.01, "B2GP-PLYP-D3(BJ)": 1.16}, "agreement": "They agree on its sign, and span 0.59 eV (104% of ωB97M-V's).", "of_which_eV": {"zero-point": -0.15, "spin–orbit": 0.0}, "dissociation_energy_of_NbCl4(OiPr)⁻_into_these_in_ωB97M-V_eV": 3.53}, {"dissociative attachment": "e⁻ + NbCl4(OiPr) → NbCl4 + OiPr⁻", "eV": {"ωB97M-V": 1.54, "PBE0-D3(BJ)": 1.65, "r²SCAN-D4": 1.76, "B2GP-PLYP-D3(BJ)": 1.89}, "agreement": "They agree on its sign, and span 0.35 eV (23% of ωB97M-V's).", "of_which_eV": {"zero-point": -0.18, "spin–orbit": 0.0}, "dissociation_energy_of_NbCl4(OiPr)⁻_into_these_in_ωB97M-V_eV": 4.5}, {"ion pair": "e⁻ + NbCl4(OiPr) → NbCl4⁻ + OiPr⁺ (rearranged) + e⁻", "eV": {"ωB97M-V": 6.13, "PBE0-D3(BJ)": 6.38, "r²SCAN-D4": 6.69, "B2GP-PLYP-D3(BJ)": 6.76}, "agreement": "They agree on its sign, and span 0.63 eV (10% of ωB97M-V's).", "of_which_eV": {"zero-point": -0.1, "spin–orbit": 0.0}}]}], "notes": ["In ωB97M-V the lowest dissociative ionisation here is e⁻ + NbCl4(OiPr) → NbCl4 + OiPr⁺ (rearranged) + 2 e⁻, at 8.82 eV. It's the lowest in the other methods too.", "Of the thresholds given, the lowest whose ion keeps its own bonds is e⁻ + NbCl4(OiPr) → NbCl3(OiPr)⁺ + Cl + 2 e⁻, at 10.03 eV.", "In ωB97M-V the form found of NbCl4(OiPr)⁺ lies 0.70 eV above NbCl4 and OiPr⁺ (rearranged), so it's at best metastable, and a loose complex of those would be lower.", "In ωB97M-V the lowest dissociative attachment here is e⁻ + NbCl4(OiPr) → NbCl3(OiPr) + Cl⁻, at -0.53 eV. It's the lowest in the other methods too."]}, "structures": [{"species": "NbCl4(OiPr)", "spin": "singlet", "in_ωB97X-D3(BJ)": {"parts": [{"part": "Nb", "count": 1, "Hirshfeld_charge_e": 0.78}, {"part": "Cl", "count": 1, "distances_Å": {"Nb–Cl": 2.332}, "Hirshfeld_charge_e": -0.24}, {"part": "Cl", "count": 2, "distances_Å": {"Nb–Cl": 2.27}, "Hirshfeld_charge_e": -0.16}, {"part": "Cl", "count": 1, "distances_Å": {"Nb–Cl": 2.305}, "Hirshfeld_charge_e": -0.19}, {"part": "OiPr", "count": 1, "distances_Å": {"Nb–O": 1.822}, "Hirshfeld_charge_e": -0.03}], "angles_degrees": {"Cl–Nb–Cl": [86, 91, 117, 122], "Cl–Nb–O": [85, 93, 171]}, "zero_point_energy_eV": 2.853, "atoms_Å": "Nb 0.000 0.000 0.000; Cl 0.424 2.177 0.721; Cl 0.908 -0.853 1.898; Cl -2.214 0.631 -0.105; Cl 1.392 0.257 -1.775; C -1.193 -3.037 -2.403; C -1.539 -2.612 -0.984; C -1.525 -3.750 0.025; O -0.599 -1.624 -0.567; H -1.939 -3.759 -2.769; H -0.201 -3.514 -2.432; H -1.187 -2.169 -3.078; H -2.519 -2.102 -0.969; H -0.538 -4.239 0.041; H -1.749 -3.376 1.035; H -2.284 -4.499 -0.246"}}, {"species": "NbCl4(OiPr)⁺", "spin": "doublet", "⟨S²⟩_in_ωB97M-V": 0.76, "starts_relaxed": {"by the learned potential": 28, "by DFT": 3}, "in_ωB97X-D3(BJ)": {"parts": [{"part": "Nb", "count": 1, "Hirshfeld_charge_e": 0.84, "Hirshfeld_spin": 0.01}, {"part": "Cl", "count": 2, "distances_Å": {"Nb–Cl": 2.23}, "Hirshfeld_charge_e": -0.06, "Hirshfeld_spin": 0.0}, {"part": "Cl", "count": 2, "distances_Å": {"Nb–Cl": 2.421}, "Hirshfeld_charge_e": 0.04, "Hirshfeld_spin": 0.5}, {"part": "OiPr", "count": 1, "distances_Å": {"Nb–O": 1.748}, "Hirshfeld_charge_e": 0.19, "Hirshfeld_spin": 0.0}], "angles_degrees": {"Cl–Nb–Cl": [63, 89, 90, 101, 142, 143], "Cl–Nb–O": [105, 106]}, "zero_point_energy_eV": 2.839, "atoms_Å": "Nb 0.000 0.000 0.000; Cl -0.043 -0.585 2.151; Cl 0.191 1.920 -1.463; Cl 2.066 -0.613 -0.574; Cl -1.377 1.927 0.507; C -0.734 -3.039 -2.256; C -1.736 -2.341 -1.363; C -2.233 -3.140 -0.180; O -1.059 -1.126 -0.816; H -1.229 -3.903 -2.726; H 0.123 -3.411 -1.674; H -0.377 -2.376 -3.057; H -2.566 -1.909 -1.941; H -1.393 -3.515 0.425; H -2.907 -2.546 0.454; H -2.797 -4.007 -0.556"}}, {"species": "NbCl4(OiPr)⁻", "spin": "doublet", "⟨S²⟩_in_ωB97M-V": 0.75, "starts_relaxed": {"by the learned potential": 28, "by DFT": 3}, "in_ωB97X-D3(BJ)": {"parts": [{"part": "Nb", "count": 1, "Hirshfeld_charge_e": 0.62, "Hirshfeld_spin": 0.81}, {"part": "Cl", "count": 2, "distances_Å": {"Nb–Cl": 2.356}, "Hirshfeld_charge_e": -0.33, "Hirshfeld_spin": 0.04}, {"part": "Cl", "count": 1, "distances_Å": {"Nb–Cl": 2.418}, "Hirshfeld_charge_e": -0.39, "Hirshfeld_spin": 0.06}, {"part": "Cl", "count": 1, "distances_Å": {"Nb–Cl": 2.437}, "Hirshfeld_charge_e": -0.37, "Hirshfeld_spin": 0.05}, {"part": "OiPr", "count": 1, "distances_Å": {"Nb–O": 1.848}, "Hirshfeld_charge_e": -0.21, "Hirshfeld_spin": -0.01}], "angles_degrees": {"Cl–Nb–Cl": [89, 90, 121, 178], "Cl–Nb–O": [89, 94, 119, 120]}, "zero_point_energy_eV": 2.816, "atoms_Å": "Nb 0.000 0.000 0.000; Cl -0.485 1.531 1.725; Cl 2.049 -0.605 1.132; Cl -2.025 0.705 -1.159; Cl 1.247 0.661 -1.884; C -1.170 -2.856 -1.995; C -1.641 -2.547 -0.580; C -1.841 -3.795 0.272; O -0.685 -1.716 0.061; H -1.907 -3.487 -2.518; H -0.203 -3.385 -1.969; H -1.045 -1.921 -2.561; H -2.581 -1.970 -0.633; H -0.901 -4.366 0.342; H -2.154 -3.518 1.290; H -2.616 -4.442 -0.171"}}], "run_times": ["ωB97X-D3(BJ) relaxations of a neutral species, with its vibrations, and its single points in four functionals and with spin–orbit coupling, and its ions at that structure, its Hartree–Fock orbitals and its dipole in small fields, in PySCF, 3 runs (5 to 16 atoms): 630 to 3,083 s each on 8 vCPUs (AMD EPYC).", "search over the ions' shapes, conformers and spins, with the learned potential OrbMol-v2, 4 runs (5 to 16 atoms): 20 to 97 s each on 4 vCPUs (AMD EPYC).", "ωB97X-D3(BJ) relaxations of a cation, with its vibrations, and its single points in four functionals and with spin–orbit coupling, in PySCF, 3 runs (5 to 16 atoms): 437 to 3,135 s each on 8 vCPUs (AMD EPYC, Intel Xeon).", "ωB97X-D3(BJ) relaxations of an anion, with its vibrations, and its single points in four functionals and with spin–orbit coupling, in PySCF, 3 runs (5 to 16 atoms): 1,121 to 4,665 s each on 8 vCPUs (AMD EPYC).", "search over shapes, conformers and spins, with the learned potential OrbMol-v2 (15 atoms): 28 s on 4 vCPUs (AMD EPYC).", "ωB97X-D3(BJ) relaxations of a neutral species, with its vibrations, and its single points in four functionals and with spin–orbit coupling, and its ions at that structure, its Hartree–Fock orbitals and its dipole in small fields, in PySCF, 2 runs (1 to 11 atoms): 20 to 657 s each on 4 vCPUs (AMD EPYC).", "ωB97X-D3(BJ) relaxations of a cation, with its vibrations, and its single points in four functionals and with spin–orbit coupling, in PySCF, 2 runs (1 to 11 atoms): 14 to 291 s each on 4 vCPUs (AMD EPYC).", "ωB97X-D3(BJ) relaxations of an anion, with its vibrations, and its single points in four functionals and with spin–orbit coupling, in PySCF, 2 runs (1 to 11 atoms): 13 to 451 s each on 4 vCPUs (AMD EPYC)."]}